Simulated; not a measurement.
{"formula": "PdS2", "space_group": "Pa-3", "property": "optical response and colour of a metal", "method": {"name": "r²SCAN", "program": "dft", "known_error": "In our tests on 21 metals, its reflectance near 633 nm missed the measured one by 4 percentage points in the median, but by 19 to 28 in copper, TiN and AuAl₂, and in an earlier test by 38 in VN."}, "notes": ["The spectrum is that of independent particles, without local fields or spin–orbit coupling. The free electrons' damping isn't calculated, but taken as 0.1 eV. The transitions between bands are smeared by 0.1 eV, and their lifetimes, which would smooth peaks and dips, are left out.", "A reflectance is a flat surface's at normal incidence, and the colour is that of its mirror reflection in daylight. They and ε are means over polarisations. The film is free-standing and has that mean ε, and the sunlight is AM1.5G. The sphere is far smaller than the wavelength, and a value for a range is a mean over photon energy. The dip is the lowest clear local minimum from 390 to 750 nm, and its place is only rough.", "The lowest plasmon is taken as the first energy at which ε₁ rises through zero with an ε₂ under 2, or under 5 if that zero is sharp. The strongest peak of energy loss can lie far higher."], "caution": "The crystal's structure or ground state is in some doubt; see the notes after the results.", "structure": {"cell": {"a": 5.927}, "sites": [["Pd", "4a", 0, 0, 0], ["S", "8c", 0.4014, 0.4014, 0.4014]], "relaxed_in": "r²SCAN", "starting_structure": "a calculated one from the Open Quantum Materials Database"}, "values": {"unscreened_plasma_energy_of_free_electrons_eV": 4.74, "lowest_plasmon_eV": 1.84, "interband_onset_eV": null, "width_of_clear_window_above_plasmon_eV": 0.0, "reflectance_percent": {"450 nm": 35, "550 nm": 31, "633 nm": 17, "650 nm": 13}, "permittivity_at_633_nm": {"ε1": 3.4, "ε2": 3.1}, "dip_in_reflectance": {"wavelength_nm": 660, "reflectance_percent": 12}, "interband_ε2": {"0.5 eV": 26, "0.75 eV": 24, "1 eV": 17, "1.25 eV": 8.4, "1.5 eV": 3.7, "2 eV": 3.8, "3 eV": 8.1, "5 eV": 2.6}, "colour_CIELAB": {"L*": 61, "a*": -5, "b*": -8, "C*": 10}, "sunlight_absorbed_by_an_opaque_piece_percent": 45, "daylight_through_a_10_nm_film_percent": 52, "absorption_of_a_small_sphere_in_water_um2_per_um3": {"400 to 700 nm": 20, "700 to 1350 nm": 18}, "mean_interband_ε2_from_800_to_2500_nm": 16}, "ground_state": {"method": "r²SCAN", "program": "dft", "energy_above_hull_meV_per_atom": 75, "magnetic_order": "none"}, "notes_on_the_results": {"notes": ["With the transitions between bands, the lowest plasmon lies at 1.84 eV, where the mean ε₁ rises through zero and ε₂, with the free electrons' part, is 2.1. With such a loss a zero counts only if its width is under a fifth of its energy, and this one's width is 0.15 eV, which depends on the assumed damping.", "Up to 8 eV, the mean ε₂ of the transitions between bands has local peaks of 9.3 at 3.3 eV and 6.9 at 5.6 eV. It is already over 1 at 0.3 eV, the lowest energy that is looked at, so no onset is given. It is over 1 at the plasmon, so no clear window, in which it would stay under 1, opens there.", "Between 0.5 and 5 eV, a small sphere of it in water absorbs with its most prominent peak at 1.72 eV, where its cross-section for each volume is 71 μm² per μm³ and ε is −3.1 + 2.5i. The sphere's plasmon needs ε₁ near −3.5 and a small ε₂.", "The remaining notes are on the crystal's structure and ground state.", "The crystal lies 75 meV per atom above another structure of this formula, a measured one (COD 2310589) in space group Pbca."]}, "run_times": {"this_property": ["r²SCAN single point with independent-particle optics (12 atoms, 432 k-points, 146 bands, k·p interpolation between the k-points): 1.8 min on 4 vCPUs (Intel Xeon)."]}}